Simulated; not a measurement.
{"formula": "BaSrLaBiO6", "space_group": "P-1", "property": "Seebeck coefficient against doping and temperature", "of": {"carriers": "holes"}, "method": {"name": "Boltzmann equation at a constant relaxation time, on HSE06's bands with spin–orbit coupling, as our own script fitted them to its levels and r²SCAN's", "program": "The DFT code and BoltzTraP2 26.3.1", "known_error": "In our only tests with gaps over 1 eV in r²SCAN, on three oxides and TiCoSb, whose gaps reach 2.2 eV, it fell short of all 14 measured coefficients, typically by a third."}, "notes": ["BoltzTraP2 interpolated the bands from 428 k-points that symmetry leaves distinct, and misses further points near the edges by about 3 meV.", "Each mass is that of one parabolic band with as many holes and the same conductivity or Seebeck coefficient.", "The values without an axis are for grains of all orientations side by side. In so low a symmetry the axes are the conductivity's principal ones, which are found anew at each doping and temperature.", "While one sign of carrier conducts, the coefficient depends on how the relaxation time changes with energy, and not on its length. The second set of values has scattering in proportion to the density of states, which in doped crystals missed measurements by more, nearly always falling short, and sometimes had the wrong sign.", "Doping only moves the Fermi level in the static crystal's bands, which is crude at 10²¹ per cm³. Phonon drag and polarons are left out, and whether the crystal can be so doped or so heated isn't calculated.", "The remaining notes are on the crystal's structure and ground state.", "The gap in r²SCAN is typically 20 to 30% too narrow, by our tests."], "caution": "Some of these results are doubtful; see the notes after them.", "values": {"net_doping_per_cm3": [1e+18, 1e+19, 1e+20, 1e+21], "seebeck_coefficient_microvolt_per_K": {"300 K": [659, 463, 280, 127], "600 K": [778, 580, 383, 196], "900 K": [829, 631, 433, 239]}, "seebeck_coefficient_with_scattering_by_density_of_states_microvolt_per_K": {"300 K": [499, 305, 137, 45], "600 K": [660, 462, 269, 108], "900 K": [740, 542, 345, 162]}, "seebeck_coefficient_by_axis_microvolt_per_K": {"best conducting": {"300 K": [656, 459, 278, 128], "600 K": [773, 575, 378, 190], "900 K": [822, 623, 425, 231]}, "second": {"300 K": [673, 476, 290, 128], "600 K": [784, 586, 389, 200], "900 K": [834, 636, 438, 244]}, "third": {"300 K": [651, 455, 273, 123], "600 K": [778, 579, 383, 199], "900 K": [834, 636, 438, 245]}}, "conductivity_over_relaxation_time_1e18_per_ohm_m_s": {"300 K": [0.016, 0.15, 1.5, 13], "600 K": [0.011, 0.11, 1.0, 9.3], "900 K": [0.0078, 0.077, 0.77, 7.1]}, "conductivity_over_relaxation_time_by_axis_1e18_per_ohm_m_s": {"best conducting": {"300 K": [0.02, 0.2, 1.9, 16], "600 K": [0.013, 0.13, 1.3, 12], "900 K": [0.0095, 0.095, 0.94, 8.7]}, "second": {"300 K": [0.014, 0.14, 1.4, 12], "600 K": [0.01, 0.1, 1.0, 9.1], "900 K": [0.0076, 0.076, 0.76, 7.1]}, "third": {"300 K": [0.013, 0.12, 1.2, 9.4], "600 K": [0.0082, 0.082, 0.81, 7.2], "900 K": [0.0061, 0.061, 0.61, 5.7]}}, "fermi_level_below_the_valence_band_top_eV": {"300 K": [-0.11, -0.05, 0.01, 0.1], "600 K": [-0.32, -0.2, -0.08, 0.05], "900 K": [-0.56, -0.38, -0.2, -0.01]}, "conductivity_mass_in_electron_masses": {"300 K": [1.8, 1.8, 1.9, 2.2], "600 K": [2.7, 2.7, 2.7, 3.0], "900 K": [3.6, 3.6, 3.7, 3.9]}, "seebeck_mass_in_electron_masses": {"300 K": [3.6, 3.7, 4.0, 4.8], "600 K": [4.5, 4.5, 4.5, 4.6], "900 K": [4.5, 4.5, 4.5, 4.4]}, "highest_power_factor_over_relaxation_time_1e10_W_per_m_K2_s": {"300 K": 21, "600 K": 36, "900 K": 41}, "doping_at_that_power_factor_per_cm3": {"300 K": 8e+20, "600 K": 1e+21, "900 K": 1e+21}, "seebeck_coefficient_at_that_power_factor_microvolt_per_K": {"300 K": 143, "600 K": 196, "900 K": 239}, "gap_of_these_bands_eV": 3.49}, "structure": {"cell": {"a": 6.12, "b": 6.2, "c": 8.705, "alpha": 90.3, "beta": 90.54, "gamma": 89.92}, "sites": [["Ba", "2i", 0.0079, 0.5333, 0.75], ["Sr", "2i", 0.4875, 0.0401, 0.7519], ["La", "1a", 0, 0, 0], ["La", "1h", 0.5, 0.5, 0.5], ["Bi", "1b", 0, 0, 0.5], ["Bi", "1e", 0.5, 0.5, 0], ["O", "2i", 0.1003, 0.0134, 0.2669], ["O", "2i", 0.1987, 0.2705, 0.547], ["O", "2i", 0.2244, 0.303, 0.9627], ["O", "2i", 0.2728, 0.8033, 0.5547], ["O", "2i", 0.3138, 0.7807, 0.947], ["O", "2i", 0.4237, 0.5462, 0.234]], "relaxed_in": "r²SCAN", "starting_structure": "a calculated one from the Materials Project"}, "ground_state": {"method": "r²SCAN", "program": "dft", "energy_above_hull_meV_per_atom": 11, "magnetic_order": "none"}, "notes_on_the_results": {"notes": ["The bands are r²SCAN's, corrected by a fit to HSE06's own levels at 49 k-points. Near the edges the fit misses a point that is left out of it by about 10 meV, on average.", "The bands have a gap of 3.49 eV, against a gap of 2.58 eV in r²SCAN with spin–orbit coupling. HSE06 places f bands only roughly, so these results would be unreliable if the narrow f bands of La lay near a band edge, which this calculation doesn't tell.", "Within 0.3 eV of their top, the valence bands have maxima at the zone-boundary point k = (0, 0.5, −0.5) (one valley), at the zone-boundary point k = (0.5, 0, −0.5) (one valley, 0.03 eV lower), at the zone-boundary point k = (0.5, 0, −0.5) (one valley, 0.07 eV lower), at the zone-boundary point k = (0, 0.5, −0.5) (one valley, 0.08 eV lower) and further off at other points. Here k is in the reciprocal axes of the conventional cell. Near the valence band's top the fit misses one of HSE06's own levels by 45 meV, so a valley there may be only the fit's, and the holes' masses and coefficients may be well off. Valleys with a barrier of under 15 meV between them count as one.", "The highest power factor is sought among the dopings of 10¹⁷ to 10²¹ per cm³ that give the coefficient the carriers' own sign, and leave the Fermi level within 0.5 eV of the gap. At 600 and 900 K it is still rising at one of those limits.", "The remaining notes are on the crystal's structure and ground state.", "Learned potentials relaxed some other structures of this formula and put them higher, and DFT didn't calculate them, so one may still be lower."]}, "run_times": {"this_property": ["r²SCAN+SOC single point with band energies, 8 runs (20 atoms, 36 k-points): from 26 s (bands at 27 k-points) to 1.8 min (bands at 75 k-points) on 16 vCPUs, summing to 9.6 min.", "Gaussian-process model of a hybrid's correction to the bands, 4 runs: 3 to 5 s each on 4 vCPUs (Intel Xeon), summing to 16 s.", "HSE06+SOC single point with band energies, 4 runs (20 atoms, 12 k-points, light settings): from 83 s (bands at 9 k-points) to 3.0 min (bands at 12 k-points) on 32 vCPUs (Intel Xeon), summing to 7.6 min.", "BoltzTraP2, band interpolation and Boltzmann transport (20 atoms, 20 bands, 428 irreducible k-points): 6 s on 4 vCPUs (Intel Xeon).", "BoltzTraP2, band interpolation and search for valleys (20 atoms, 20 bands, 428 irreducible k-points): 3 s on 4 vCPUs (Intel Xeon).", "Together these used 6.6 vCPU-hours."]}}